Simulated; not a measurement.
{"formula": "La2Ga3Al2", "space_group": "Cmcm", "property": "electric field gradients and quadrupole couplings", "method": {"name": "r²SCAN", "program": "dft", "known_error": "In our tests on 74 crystals, 83 quadrupole couplings of various elements lay typically 10% from the measured ones, and within 25% four times in five, though small ones can be far off."}, "notes": ["The gradients are for atoms at rest. Vzz is the tensor's principal value of largest size. A coupling is the size of eQVzz/h, for the isotope's tabulated quadrupole moment Q (Stone, IAEA, INDC(NDS)-0833, 2021). A site's number counts its element's sites in the structure's order."], "caution": "Some of these results are doubtful; see the notes after them.", "values": {"sites": {"La1": {"Vzz_1e21_V_per_m2": -4.61, "asymmetry": 0.33, "isotope": "139La", "quadrupole_coupling_size_MHz": 23.0, "highest_NQR_line_MHz": 4.87}, "La2": {"Vzz_1e21_V_per_m2": 4.69, "asymmetry": 0.43, "isotope": "139La", "quadrupole_coupling_size_MHz": 23.3, "highest_NQR_line_MHz": 4.91}, "Ga1": {"Vzz_1e21_V_per_m2": 2.66, "asymmetry": 0.84, "isotope": "69Ga", "quadrupole_coupling_size_MHz": 11.0, "highest_NQR_line_MHz": 6.11}, "Ga2": {"Vzz_1e21_V_per_m2": -2.27, "asymmetry": 0.63, "isotope": "69Ga", "quadrupole_coupling_size_MHz": 9.39, "highest_NQR_line_MHz": 4.99}, "Al": {"Vzz_1e21_V_per_m2": -1.01, "asymmetry": 0.14, "Vzz_axis": "at 32° to its shortest bond (to Ga)", "isotope": "27Al", "quadrupole_coupling_size_MHz": 3.59, "highest_NQR_line_MHz": 1.07}}}, "structure": {"cell": {"a": 4.483, "b": 19.412, "c": 7.274}, "sites": [["La", "4c", 0, 0.0528, 0.25], ["La", "4c", 0, 0.8381, 0.25], ["Ga", "4c", 0, 0.2202, 0.25], ["Ga", "8f", 0, 0.4437, 0.0791], ["Al", "8f", 0, 0.3269, 0.5698]], "relaxed_in": "r²SCAN", "starting_structure": "a calculated one from the Alexandria database"}, "ground_state": {"method": "r²SCAN", "program": "dft", "energy_above_hull_meV_per_atom": 91, "magnetic_order": "none"}, "notes_on_the_results": {"notes": ["Among the atoms of Al, Vzz lies along 2 different directions.", "By Löwdin's projections, Al's p orbital along the axis of Vzz holds 0.70 electrons, and the two across it 0.69 each on average. These counts move charge from anions to cations, so they compare only between sites with like neighbours, and to about 0.03 electron. In our tests an imbalance of under 0.2 electron followed the gradient poorly.", "At La1, La2, Ga1 and Ga2, a coarser mesh of k-points may change the gradient by up to a quarter, or by 0.04 × 10²¹ V/m² where it is small.", "Where the asymmetry is near 1, Vzz's sign and axis say little."]}, "run_times": {"this_property": ["r²SCAN single point with electric field gradients, 2 runs (14 atoms): 18 s (320 k-points) and 25 s (756 k-points) on 16 vCPUs (AMD EPYC).", "r²SCAN single point (14 atoms, 320 k-points): 19 s on 16 vCPUs (AMD EPYC).", "Together these used 17 vCPU-minutes."]}}